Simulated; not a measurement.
{"formula": "Se", "space_group": "P3_221", "property": "the electronic and static permittivities, Born charges and optical vibrations at Γ", "method": {"name": "the dielectric response, starting from the crystal as relaxed in HSE06+D3", "program": "our DFT code", "run_in": "HSE06+D3", "as_run": ["Our DFT code calculated the response to a field and the vibrations at Γ by perturbation theory in HSE06+D3, for the relaxed crystal."], "by_quantity": ["birefringence: HSE06+D3, of the electrons alone, at long wavelengths; in size", "refractive index: HSE06+D3, of the electrons alone, at long wavelengths"], "in_general": "Perturbation theory gives the electronic permittivity and, except in most magnets, the Born charges. Where it can't take the ground state's functional, another stands in. Harmonic vibrations give the ions' part. Against measurements, r²SCAN's electronic permittivity was typically 5% off (HSE06's 2%), at worst 31% high or 66% low, and the top frequency 3%. Across 120 crystals, r²SCAN's static permittivity was typically 4% off below 20, and 21% above. Our DFT code gives the electrons' response and force constants. A repeat uses VASP. Our own scripts take slopes where runs give only forces or Berry phases, impose symmetry and sum rules, find the modes, and apply Gonze and Lee's formulas."}, "notes": ["Our DFT code calculated the response to a field and the vibrations at Γ by perturbation theory in HSE06+D3, for the relaxed crystal."], "structure": {"cell": {"a": 4.194, "c": 4.972}, "sites": [["Se", "3a", 0.2333, 0, "2/3"]], "relaxed_in": "HSE06+D3", "starting_structure": "a measured one from the Crystallography Open Database"}, "values": {"electronic_permittivity": 10.32, "static_permittivity": 11.5, "refractive_index": 3.213, "birefringence": 0.733, "lowest_optical_vibration_at_Γ_in_cm⁻¹": 121, "highest_vibration_at_Γ_without_the_longitudinal_shift_in_cm⁻¹": 242, "highest_vibration_at_Γ_with_the_longitudinal_shift_in_cm⁻¹": 242}, "notes_on_the_results": {"notes": ["Electronic permittivity ε∞, with the ions held: 8.70 in the plane of a and b and 13.57 along c, with a mean of 10.32. Well below the gap and above the vibrations, the mean gives a refractive index of 3.213, and the birefringence is 0.733, with the higher index for a field along c.", "Born charges in e, as means over directions: Se 0.00 (principal values −1.34, +0.37 and +0.97).", "Static permittivity, with the ions free and the cell held: 9.85 in the plane of a and b and 14.9 along c, with a mean of 11.5. Of the 1.20 that the ions add to the mean, 0.77 comes from the vibration at 152 cm⁻¹ (kinetic energy 100% Se) and 0.44 from that at 121 cm⁻¹ (100% Se). The polar vibrations' mean frequency, weighted by what each adds and taken over inverse squares, is 139 cm⁻¹.", "Optical vibrations at Γ, without the longitudinal shift, in cm⁻¹: 121*, 152* (×2), 241, 242* (×2). Those marked * are infrared-active. With the field that a long polar wave brings, the highest frequency in any direction is 242 cm⁻¹."]}, "run_times": {"this_calculation": ["Our DFT code, HSE06+D3 DFPT Γ-point phonons with their ground state (3 atoms, 448 k-points): 3.4 min on 32 vCPUs (AMD EPYC).", "Our DFT code, HSE06 single point (3 atoms, 135 k-points): 9 s on 16 vCPUs (AMD EPYC).", "Our DFT code, HSE06 DFPT permittivity and Born charges with their ground state (3 atoms, 135 k-points, 1,280-point k-mesh for the field's response in a reduced basis, 3×3×3 k-mesh for the exact exchange in that response): 5.5 min on 16 vCPUs (AMD EPYC).", "Together these used 3.3 vCPU-hours."]}}